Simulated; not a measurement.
{"subject": "A step of wet etching: the Si–O bond of Si(CH₃)₃–OSi(OH)₃, attacked in water by NH₃, with 3 further water molecules", "context": "The cluster is a free molecule that stands for one site of a silylated oxide or low-k film, with no lattice to hold it. The etchant is met in ammonia and the SC-1 clean. Clusters and etchants are crossed systematically, so this needn't be a workable etch, and one step's rate isn't a film's etch rate.", "cluster_smiles": "C[Si:1](C)(C)[O:2][Si](O)(O)O", "etchant_smiles": "[NH3:3]", "numbered_atoms": "1 is the centre, 2 leaves it, and 3 or an atom like it attacks. Protons on N, O, S and halogens are free to move, so the names are of the starting forms.", "total_charge": 0, "method": {"search": "A learned potential (OrbMol-v2), with a correction for the solvent that we fitted to DFT, searched at random for the complexes, intermediates and saddles, with protons passing directly or by way of the other molecules. It kept only paths on which the named etchant breaks the named bond, though a water may bind the centre too, and which leave the cluster's other bonds whole. So an attack by another of the molecules, on another bond or on a capping group may be faster. Most of that search ran on a quicker network that we taught to copy the potential, which then refined the lowest. All structures are closed shells, so no path by way of radicals, or of the solid's own electrons and holes, was searched.", "structures_and_vibrations": "B3LYP-D4 in PySCF, in a C-PCM continuum of water with SMD's radii (but at least 2 Å for metals), then converged the lowest candidates, followed each saddle downhill to both its ends by relaxations in short steps, and gave the vibrations, by differences of its forces. Its basis is def2-SVP on H to F, and def2-TZVP on heavier atoms without the main groups' f functions, with diffuse functions on N, chalcogens and halogens. Every structure, vibration and energy here is from DFT or beyond. ", "energies": "Final energies are single points by PySCF, in the def2-TZVPD basis with density fitting, in SMD's continuum of water at 25 °C, with SMD18's radii for Br and I and at least 2 Å for each metal. Elements past Kr have def2's scalar-relativistic core potentials, and there is no other relativity, no spin–orbit coupling and no counterpoise correction. The second continuum is C-PCM, with 1.2 times the van der Waals radii (1.32 Å for H, and at least 2.4 Å for metals) and no surface tensions. The values in a vacuum are on the same structures. There most ions with two or more negative charges don't bind their last electrons, which only the basis holds in. CCSD(T) is a composite estimate of its basis limit in a vacuum, with ωB97M-V's solvation energy added: Hartree–Fock in quadruple zeta, MP2's correlation extrapolated from triple and quadruple zeta (both by PySCF), and Psi4's DLPNO-CCSD(T) less its local MP2 in triple zeta, with its normal cut-offs, but for a tight one on pairs and looser ones on triples. The bases are jun-cc-pV(n+d)Z for H, B to F and Al to Cl, cc-pwCVnZ for the d block, and aug-cc-pwCVnZ less its highest diffuse shell for the heavier p block, with core potentials from Cu on. The d block's outer cores and the heavier p block's d shells are correlated, and other cores are frozen. On 14 small reactions of ours, the local approximation was 0.014 eV (0.6% of their mean size) from canonical CCSD(T) on average, and at most 0.04 eV (3%), and bound every complex a little too weakly.", "charges_and_bond_orders": "Charges, Wiberg's bond orders (both in intrinsic atomic orbitals) and frontier levels are ωB97M-V's in SMD. Atoms are numbered by their lines in that point's own structure, and angles are in degrees.", "free_energies": "A free energy adds to each method's energy the zero-point and thermal terms of a rigid rotor and harmonic oscillator, with Grimme's free-rotor entropy for soft modes, at 1 mol/L. Each state is the lowest arrangement that was found for it, with no symmetry number or entropy of conformers, so values are for one bond. Changes of conformer and of hydrogen bonds, the moves of protons away from an intermediate's centre or within the reactants' and products' complexes, and a metal's uptake of water are all taken to be fast.", "barriers_and_rates": "The barrier is the largest rise in free energy along the path, from the separate reactants, their complex, or any intermediate that is reached before that rise's top. B3LYP-D4, with estimated thermal terms, judges which minima off the path are so reached. But where such a minimum seemed deep enough to raise the barrier, and its way in lay within about 30 kJ/mol of that top, ωB97M-V at 25 °C settles it for all methods. Every method's barrier is along the path that is lowest by ωB97M-V, which needn't be its own lowest. Rates are Eyring's, with no tunnelling or recrossing. The continuum is that of pure water at 25 °C at every temperature, which is a rough stand-in for a hot or concentrated bath, and its own entropy is counted in the energy. Bringing molecules together costs a gas's entropy here, so a barrier from the separate reactants probably grows too fast with temperature, by roughly 15 kJ/mol in 100 K, and these rates give no reliable activation energy."}, "known_errors": "These calculations missed their check against measurements, in every method. On 31 measured rates of molecules in water, ωB97M-V's barriers are 13 kJ/mol (17%) off on average, which is over a hundredfold in rate. It orders 49 of 53 clearly different pairs of molecules' rates rightly, but its differences are about as far off as the measured ones are large. Against 19 etch rates of Si, Ge and their compounds, each taken as one site's barrier, it's 27 kJ/mol (30%) off, and orders only 16 of 21 clear pairs rightly, so it doesn't predict selectivities. Its 22 activation energies are 30 kJ/mol (51%) too low on average. No molecule tested an oxidation, fluoride's attack on Si, or any bond of Si or Ge but Si–O, and nothing tested HfO₂, ZrO₂, a low-k film or any III–V compound but AlN. For Si–O bonds, ωB97M-V's barriers are 13 kJ/mol (19%) too high on average for four methylsiloxanes with H₃O⁺ and OH⁻, but 30 (30%) too low against six etch rates of silica. In our own tests, three new searches in place of the one, with an earlier and less thorough way of following them up, moved 102 barriers by 4 kJ/mol (6%) on average, 13 of them by over 10, and by at most 26. Converging and vibrating the structures again in a triple-zeta basis on every atom moved 21 smaller cases' barriers by 1.2 kJ/mol (1.4%) on average, and by at most 4. The forces leave out the grid's response. Adding it, on a finer grid, moved 34 structures' free energies by 0.3 kJ/mol on average (0.4% of a typical barrier), and by at most 3.", "separate_reactants": {"about": "The zero of every level is the cluster alone at 1 mol/L, and the etchant together with its waters at 1 mol/L, each in the continuum.", "cluster": {"centre": "Si2", "centre's_charge": 1.6, "centre's_neighbours": [{"atoms": "Si2–O5", "group": "O(Si), which leaves", "length_ang": 1.676, "bond_order": 0.69, "charge": -1.01, "hydrogen_bonds_accepted": 0}, {"atoms": "Si2–C1", "group": "CH₃", "length_ang": 1.861, "bond_order": 0.84, "charge": -0.91, "angle_from_the_leaving_atom": 106}, {"atoms": "Si2–C3", "group": "CH₃", "length_ang": 1.864, "bond_order": 0.83, "charge": -0.92, "angle_from_the_leaving_atom": 108}, {"atoms": "Si2–C4", "group": "CH₃", "length_ang": 1.864, "bond_order": 0.83, "charge": -0.92, "angle_from_the_leaving_atom": 108}], "highest_filled_eV": -10.325, "lowest_empty_eV": 0.655, "imaginary_modes_counted_as_real_per_cm": ["32i"]}, "etchant_with_its_waters": {"molecules": "NH₃ + 3 H₂O", "highest_filled_eV": -10.594, "imaginary_modes_counted_as_real_per_cm": ["14i"]}}, "mechanism": "direct: no adduct of the new group was found to lie on the path", "lowest_path_found": [{"point": "the reactants' complex", "molecules": "Si₂C₃H₁₁O₄⁻ + NH₄⁺ + 3 H₂O", "free_energy_at_25_C_kJ_per_mol": {"ωB97M-V": 28.1, "PBE0-D3(BJ)": 21.1, "r²SCAN-D4": 16.5, "LC-ωPBE-D3(BJ)": 27.4, "ωB97M-V in C-PCM": 35.5}, "energy_without_thermal_terms_by_ωB97M-V_kJ_per_mol": -53.0, "centre": "Si2", "centre's_charge": 1.58, "centre's_neighbours": [{"atoms": "Si2–O5", "group": "O(Si), which leaves", "length_ang": 1.675, "bond_order": 0.7, "charge": -1.01, "hydrogen_bonds_accepted": 1}, {"atoms": "Si2–C1", "group": "CH₃", "length_ang": 1.865, "bond_order": 0.83, "charge": -0.91, "angle_from_the_leaving_atom": 108}, {"atoms": "Si2–C3", "group": "CH₃", "length_ang": 1.867, "bond_order": 0.82, "charge": -0.91, "angle_from_the_leaving_atom": 109}, {"atoms": "Si2–C4", "group": "CH₃", "length_ang": 1.864, "bond_order": 0.84, "charge": -0.91, "angle_from_the_leaving_atom": 107}]}, {"point": "saddle 1", "what": "Between the two ends of its descents, Si2–N10 forms and Si2–O5 breaks.", "unstable_mode_per_cm": "60i", "that_mode_mostly_changes": ["Si2–O5"], "free_energy_at_25_C_kJ_per_mol": {"ωB97M-V": 108.9, "PBE0-D3(BJ)": 107.6, "r²SCAN-D4": 104.6, "LC-ωPBE-D3(BJ)": 108.6, "ωB97M-V in C-PCM": 124.1}, "energy_without_thermal_terms_by_ωB97M-V_kJ_per_mol": 37.5, "centre": "Si2", "centre's_charge": 1.5, "centre's_neighbours": [{"atoms": "Si2–O5", "group": "O(Si), which leaves", "length_ang": 2.819, "bond_order": 0.08, "charge": -1.05, "hydrogen_bonds_accepted": 2}, {"atoms": "Si2–C1", "group": "CH₃", "length_ang": 1.857, "bond_order": 0.88, "charge": -0.89, "angle_from_the_leaving_atom": 83}, {"atoms": "Si2–C3", "group": "CH₃", "length_ang": 1.859, "bond_order": 0.88, "charge": -0.88, "angle_from_the_leaving_atom": 82}, {"atoms": "Si2–C4", "group": "CH₃", "length_ang": 1.86, "bond_order": 0.88, "charge": -0.88, "angle_from_the_leaving_atom": 80}, {"atoms": "Si2–N10", "group": "NH₃", "length_ang": 1.919, "bond_order": 0.54, "charge": -0.75, "hydrogen_bonds_accepted": 0, "angle_from_the_leaving_atom": 178}]}, {"point": "the products' complex", "molecules": "SiC₃H₁₂N⁺ + SiH₃O₄⁻ + 3 H₂O", "free_energy_at_25_C_kJ_per_mol": {"ωB97M-V": 81.0, "PBE0-D3(BJ)": 70.0, "r²SCAN-D4": 71.3, "LC-ωPBE-D3(BJ)": 75.7, "ωB97M-V in C-PCM": 90.7}, "energy_without_thermal_terms_by_ωB97M-V_kJ_per_mol": 17.4, "centre": "Si2", "centre's_charge": 1.53, "centre's_neighbours": [{"atoms": "Si2–O5", "group": "O(Si), which leaves", "length_ang": 3.756, "bond_order": 0, "charge": -1.04, "hydrogen_bonds_accepted": 3}, {"atoms": "Si2–C1", "group": "CH₃", "length_ang": 1.854, "bond_order": 0.88, "charge": -0.9}, {"atoms": "Si2–C3", "group": "CH₃", "length_ang": 1.856, "bond_order": 0.88, "charge": -0.9}, {"atoms": "Si2–C4", "group": "CH₃", "length_ang": 1.854, "bond_order": 0.88, "charge": -0.9}, {"atoms": "Si2–N10", "group": "NH₃", "length_ang": 1.846, "bond_order": 0.62, "charge": -0.79, "hydrogen_bonds_accepted": 0}]}], "barrier": {"at_25_C_kJ_per_mol": {"ωB97M-V": 108.9, "PBE0-D3(BJ)": 107.6, "r²SCAN-D4": 104.6, "LC-ωPBE-D3(BJ)": 108.6, "ωB97M-V in C-PCM": 124.1}, "range_over_the_methods_kJ_per_mol": 19.5, "that_range_as_percent_of_ωB97M-V's_barrier": 18, "by_ωB97M-V_it_runs": "from the separate reactants to saddle 1", "its_parts_by_ωB97M-V_kJ_per_mol": {"energy_in_a_vacuum": 146.9, "the_continuum": -109.4, "zero_point_energy": 14.3, "thermal_enthalpy": -3.3, "minus_T_times_entropy": 60.5}, "the_same_rise_by_the_structures'_B3LYP-D4_kJ_per_mol": 104.5}, "rates": [{"celsius": 25, "barrier_by_ωB97M-V_kJ_per_mol": 108.9, "log10_of_the_rate_per_second_with_1_mol_per_L_of_etchant": {"ωB97M-V": -6.3, "PBE0-D3(BJ)": -6.1, "r²SCAN-D4": -5.5, "LC-ωPBE-D3(BJ)": -6.2, "ωB97M-V in C-PCM": -9.0}, "log10_of_the_dilute_rate_constant_from_the_separate_reactants_by_ωB97M-V_L_per_mol_s": -6.3}, {"celsius": 80, "barrier_by_ωB97M-V_kJ_per_mol": 120.5, "log10_of_the_rate_per_second_with_1_mol_per_L_of_etchant": {"ωB97M-V": -5.0, "PBE0-D3(BJ)": -4.8, "r²SCAN-D4": -4.3, "LC-ωPBE-D3(BJ)": -4.9, "ωB97M-V in C-PCM": -7.2}}], "net_reaction": {"about": "That bond's reaction with the neutral reagent, between separate molecules in the continuum with no explicit water, each at 1 mol/L but for water, which is pure. Against eight measured equilibria, ωB97M-V's net reactions are 28 kJ/mol (109%) too favourable for the four in which HF replaces a borate's OH, and 6 (47%) off on average for the rest.", "smiles": "C[Si](C)(C)O[Si](O)(O)O + N >> C[Si](C)(C)N + O[Si](O)(O)O", "free_energy_at_25_C_kJ_per_mol": {"ωB97M-V": 57.7, "PBE0-D3(BJ)": 55.5, "r²SCAN-D4": 58.8, "LC-ωPBE-D3(BJ)": 57.9, "CCSD(T)": 57.8, "ωB97M-V in C-PCM": 61.6}, "energy_without_thermal_terms_by_ωB97M-V_kJ_per_mol": 66.4}, "other_saddles_or_held_points": {"about": "These are the structures' own B3LYP-D4 energies, with no thermal terms, above the reactants' complex. None is on the paths above.", "list": [{"between": ["the reactants' complex", "an adduct"], "is_a_saddle": true, "energy_kJ_per_mol": 73.0, "changing_bonds_ang": ["Si–N 2.35"]}]}, "starts_in_the_search": 11798, "series": ["Si–OSi(OH)₃, with OH or CH₃ on the centre, in which what changes is the number of CH₃ groups on the centre", "Si(CH₃)₃–OSi(OH)₃ with each etchant"], "structures_ang": {"the separate cluster": ["C 0.528 1.488 2.069", "Si 0.647 0.422 0.548", "C 1.447 1.340 -0.864", "C 1.530 -1.180 0.903", "O -0.928 0.057 0.106", "Si -1.859 -0.747 -0.932", "O -2.754 -1.910 -0.203", "O -0.844 -1.360 -2.069", "O -3.027 0.198 -1.583", "H 0.018 0.955 2.888", "H -0.031 2.415 1.860", "H 1.535 1.771 2.421", "H 0.890 2.262 -1.099", "H 1.481 0.718 -1.773", "H 2.481 1.623 -0.605", "H 1.024 -1.739 1.708", "H 1.561 -1.822 0.007", "H 2.569 -0.990 1.221", "H -2.290 -2.606 0.285", "H -1.220 -1.874 -2.798", "H -2.757 0.979 -2.088"], "the reactants' complex": ["C 0.228 -3.607 0.149", "Si -0.724 -2.013 -0.031", "C -1.893 -1.770 1.404", "C -1.640 -1.949 -1.652", "O 0.375 -0.749 -0.054", "Si 1.254 0.124 1.050", "O 1.658 -0.879 2.307", "O 2.680 0.505 0.304", "O 0.436 1.379 1.578", "N -1.657 1.896 0.031", "O 2.164 2.625 -1.430", "O 1.191 3.778 0.812", "O -0.019 1.074 -2.243", "H -0.455 -4.473 0.163", "H 0.931 -3.742 -0.689", "H 0.807 -3.615 1.086", "H -1.353 -1.780 2.365", "H -2.428 -0.810 1.322", "H -2.645 -2.577 1.429", "H -0.949 -2.034 -2.506", "H -2.199 -1.004 -1.754", "H -2.363 -2.779 -1.716", "H 2.124 -1.700 2.092", "H 2.628 1.218 -0.372", "H -0.862 1.687 0.736", "H -2.458 1.279 0.195", "H -1.273 1.721 -0.917", "H -1.964 2.870 0.108", "H 2.815 3.139 -1.931", "H 1.866 3.202 -0.677", "H 0.943 2.871 1.180", "H 1.872 4.124 1.408", "H 0.747 1.673 -2.097", "H 0.164 0.316 -1.652"], "saddle 1": ["C -0.247 -1.002 -2.230", "Si -1.229 -1.039 -0.654", "C -2.482 0.316 -0.435", "C -0.456 -1.850 0.830", "O 0.559 0.997 0.124", "Si 0.530 1.562 1.604", "O -0.937 1.467 2.382", "O 0.971 3.172 1.538", "O 1.484 0.776 2.695", "N -2.449 -2.448 -1.110", "O 3.894 -0.096 1.740", "O 0.169 2.638 -1.899", "O 2.738 -0.167 -0.696", "H 0.362 -1.916 -2.326", "H -0.929 -0.952 -3.094", "H 0.423 -0.134 -2.267", "H -2.003 1.301 -0.376", "H -3.174 0.319 -1.293", "H -3.073 0.155 0.481", "H -1.107 -1.744 1.712", "H -0.315 -2.927 0.636", "H 0.520 -1.410 1.065", "H -1.691 1.863 1.924", "H 0.989 3.647 2.382", "H 2.383 0.498 2.394", "H -1.967 -3.333 -1.314", "H -3.016 -2.226 -1.938", "H -3.112 -2.650 -0.351", "H 4.589 0.580 1.726", "H 3.574 -0.162 0.800", "H 0.322 3.530 -1.554", "H 0.314 2.032 -1.109", "H 2.499 -1.058 -0.989", "H 1.867 0.262 -0.400"], "the products' complex": ["C 1.903 1.301 1.547", "Si 1.466 -0.501 1.582", "C 2.059 -1.372 3.109", "C 1.874 -1.399 0.012", "O -1.509 0.446 -0.506", "Si -1.067 1.737 -1.324", "O 0.357 1.590 -2.135", "O -0.762 3.080 -0.399", "O -2.299 2.084 -2.388", "N -0.378 -0.537 1.680", "O -1.278 -1.880 -1.743", "O -4.006 0.174 0.393", "O 0.552 -0.804 -3.462", "H 1.487 1.796 0.657", "H 1.526 1.819 2.444", "H 2.999 1.416 1.522", "H 1.714 -0.857 4.020", "H 3.161 -1.394 3.126", "H 1.697 -2.413 3.138", "H 1.470 -0.869 -0.863", "H 1.467 -2.423 0.022", "H 2.968 -1.468 -0.102", "H 0.486 0.747 -2.637", "H -1.489 3.400 0.154", "H -2.172 2.851 -2.966", "H -0.745 -1.493 1.760", "H -0.835 -0.103 0.801", "H -0.737 -0.022 2.494", "H -1.420 -1.008 -1.265", "H -2.127 -2.083 -2.162", "H -4.596 0.415 -0.335", "H -3.085 0.300 0.026", "H -0.091 -1.305 -2.897", "H 1.409 -1.228 -3.302"]}, "run_times": ["search by a learned potential (OrbMol-v2) plus a model of solvation (34 atoms): 1,112 s on 32 vCPUs (AMD EPYC).", "convergence of saddles, with the descents to their ends, by B3LYP-D4 in C-PCM water, in PySCF, 6 runs (34 atoms): 705 to 2,324 s each on 16 vCPUs (AMD EPYC, Intel Xeon).", "relaxation of the lowest candidates by B3LYP-D4 in C-PCM water, in PySCF, 2 runs (34 atoms): 524 to 606 s each on 16 vCPUs (AMD EPYC).", "vibrations by B3LYP-D4 in C-PCM water, in PySCF, 3 runs (34 atoms): 987 to 1,309 s each on 32 vCPUs (AMD EPYC, Intel Xeon).", "search by a learned potential (OrbMol-v2) plus a model of solvation, 3 runs (13 to 21 atoms): 29 to 305 s each on 16 vCPUs (AMD EPYC).", "relaxation of the lowest candidates by B3LYP-D4 in C-PCM water, in PySCF (21 atoms): 327 s on 8 vCPUs (AMD EPYC).", "vibrations by B3LYP-D4 in C-PCM water, in PySCF (21 atoms): 338 s on 16 vCPUs (AMD EPYC).", "relaxation of the lowest candidates by B3LYP-D4 in C-PCM water, in PySCF, 4 runs (4 to 16 atoms): 19 to 99 s each on 4 vCPUs (AMD EPYC, Intel Xeon).", "vibrations by B3LYP-D4 in C-PCM water, in PySCF, 4 runs (4 to 16 atoms): 12 to 258 s each on 4 vCPUs (AMD EPYC).", "search by a learned potential (OrbMol-v2) plus a model of solvation, 2 runs (4 to 9 atoms): 14 to 208 s each on 4 vCPUs (AMD EPYC).", "def2-TZVPD single points in PySCF, in four functionals in SMD water, and in ωB97M-V also in C-PCM and a vacuum, 3 runs (34 atoms): 629 to 991 s each on 8 vCPUs (AMD EPYC).", "def2-TZVPD single points in PySCF, in four functionals in SMD water, and in ωB97M-V also in C-PCM and a vacuum, 5 runs (4 to 21 atoms): 14 to 441 s each on 4 vCPUs (AMD EPYC, Intel Xeon)."]}